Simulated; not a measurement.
{"material": "MoRhP", "space_group": "Pnma (62)", "method": "Plane-wave PAW DFT in our DFT code, on a perfect, fully ordered crystal, which may really be disordered, or stable only at another pressure or temperature. The main method, r²SCAN, relaxed it at 0 K within its space group, and searched its primitive cell for a lower electronic or magnetic state. Its Fermi surface is in r²SCAN, PBEsol, LAK (the meta-GGA of Lebeda, Aschebrock and Kümmel), HSE06 and r²SCAN with spin–orbit coupling, all from that structure and any moments, with no further search. Spin–orbit coupling is left out unless it's named. The interpolated bands were cut into sheets at a row of energies, for a thermal mean at 295 K, and Chambers's formula was summed over the electrons' semiclassical orbits on them, without magnetic breakdown. Except in any section on phonons, the scattering isn't calculated. Every state is assumed to have either the same mean free path λ or the same relaxation time, whose size then cancels from the weak-field Hall coefficient. In r²SCAN with spin–orbit coupling the sheets are the program's coarser ones, since the run with the usual ones failed. The Hall tensors for assumed scattering in r²SCAN with spin–orbit coupling, at 295 K, and any bands' parts of them, come instead from further runs, in which our own code summed the weak-field limit of Chambers's formula over the sheets' triangles, with no orbits. Those sheets were cut at the usual accuracy, though in r²SCAN with spin–orbit coupling without the program's optional refinement.", "definitions": "The Hall tensor R is that of E = (R B) × J, and is negative for electrons. Its mean is a third of its trace. The Hall density is 1/|eR|, from that mean, and counts the carriers only for a single round pocket. ρλ is the resistivity times an equal path, and its mean is that of the mean conductivity. The Hall mobility is the size of the mean R over the mean resistivity, so in an anisotropic metal it mixes directions. It's left out where the anisotropy is extreme, or puts it above the mobility for every choice of axes. The ballistic conductance is per area of the named plane. x lies along a, y in the plane of a and b, and z at right angles to both.", "tests": "Our tests, as shares of a Hall tensor's largest component (or of 0.5e-10 m³/C, if that is more), for assumed scattering: in the main method, finer meshes and sheets moved about 4,000 metals' tensors at 0 K by a median 0.3%, about one in 100 by over 10%, and the worst by 56%. Our own sum over the triangles stands in for the orbits where the usual sheets failed, where ρλ differs over tenfold between directions, or where the tensors at 0 and 295 K lie very far apart. In PBEsol, VASP with BoltzTraP2 repeated 131 cells of up to 8 atoms within a median 2.5% for equal paths and 5% for equal times, though a tenth were over about 20% off, and the worst 73%. The finer settings moved the mean transverse magnetoresistance at 100 T nm by a median 0.3% of itself and up to 20%, where it's over 0.001%. HSE06's k-mesh is twice as coarse as the others', and neither it nor the phonons' meshes were tested.", "lab_check": "Our Hall coefficients missed their lab check, which was fixed beforehand for equal paths. In 15 nonmagnetic compounds at room temperature, two of them silicides and none an aluminide, the main method's differed from the measured ones by a median 59%, with one sign wrong, and 5 of 14 elements' signs were wrong too. For equal times the compounds' differed by 57%, with no sign wrong. With the phonons' own scattering they differed by 39%, with no sign wrong, in the 14 that gave a value. Most of the measurements are of films or were read off figures, and three doubtful ones were left out. Other studies of three of our worst misses, which we looked for only afterwards, differ from those used by up to tenfold and lie nearer to ours, so these figures may overstate our errors up to twofold.", "series": ["Crystals in Pnma with 4 P, 4 Rh and 4 X in the primitive cell: Hall coefficients"], "doubts": ["Some of these results are doubtful; see the notes after them."], "with_the_phonons'_scattering": "Its phonons weren't calculated, so its stability is unchecked too.", "Hall_coefficient_at_295_K_for_assumed_scattering_1e-10_m3_C": {"r²SCAN": {"equal_mean_free_paths": {"field along a": 6.33, "field along b": -17.4, "field along c": -5.84, "mean": -5.64}, "equal_relaxation_times": {"field along a": 13.1, "field along b": -13.3, "field along c": 4.98, "mean": 1.58}}, "PBEsol": {"equal_mean_free_paths": {"field along a": 6.44, "field along b": -14.8, "field along c": -5.22, "mean": -4.51}, "equal_relaxation_times": {"field along a": 12.2, "field along b": -11.3, "field along c": 3.01, "mean": 1.29}}, "LAK": {"equal_mean_free_paths": {"field along a": 6.65, "field along b": -19.9, "field along c": -5.37, "mean": -6.2}, "equal_relaxation_times": {"field along a": 14.7, "field along b": -15.3, "field along c": 7.74, "mean": 2.38}}, "HSE06": {"equal_mean_free_paths": {"field along a": 12.4, "field along b": -32.9, "field along c": -10.0, "mean": -10.2}, "equal_relaxation_times": {"field along a": 24.8, "field along b": -35.7, "field along c": 21.8, "mean": 3.63}}, "r²SCAN with spin–orbit coupling": {"equal_mean_free_paths": {"field along a": 7.38, "field along b": -17.5, "field along c": -5.37, "mean": -5.17}, "equal_relaxation_times": {"field along a": 14.6, "field along b": -11.7, "field along c": 6.57, "mean": 3.16}}}, "its_mean_for_equal_paths": {"sign": "All 5 methods with a value have it negative, though they share that assumption.", "range_across_methods_1e-10_m3_C": 5.69, "as_percent_of_their_mean_size": 90.0, "equal_times_give_the_opposite_sign_in": ["r²SCAN", "PBEsol", "LAK", "HSE06", "r²SCAN with spin–orbit coupling"]}, "by_band_in_r²SCAN_for_equal_paths": {"about": "The bands near the Fermi level, upwards in energy, but for those with next to no part. Two that a screw axis sticks together on a face of the zone count as one.", "bands": [{"percent_of_the_conductivity": 45.3, "part_of_the_mean_Hall_coefficient_1e-10_m3_C": 6.64}, {"percent_of_the_conductivity": 54.7, "part_of_the_mean_Hall_coefficient_1e-10_m3_C": -12.3}]}, "magnetoresistance": {"about": "The rise of the resistivity in a field, in % and to no finer than 0.001, for equal paths. It depends only on the field times the path. A mean is over fields and currents along x, y and z. These values have no lab check.", "transverse_mean": {"r²SCAN": {"100 T nm": 2.1, "1000 T nm": 66.0}, "PBEsol": {"100 T nm": 2.0, "1000 T nm": 62.0}, "LAK": {"100 T nm": 2.3, "1000 T nm": 71.0}, "HSE06": {"100 T nm": 2.8, "1000 T nm": 100.0}, "r²SCAN with spin–orbit coupling": {"100 T nm": 2.5, "1000 T nm": 72.0}}, "longitudinal_mean": {"r²SCAN": {"100 T nm": 0.84, "1000 T nm": 20.0}, "PBEsol": {"100 T nm": 0.81, "1000 T nm": 20.0}, "LAK": {"100 T nm": 0.91, "1000 T nm": 21.0}, "HSE06": {"100 T nm": 1.1, "1000 T nm": 25.0}, "r²SCAN with spin–orbit coupling": {"100 T nm": 0.75, "1000 T nm": 18.0}}, "in_r²SCAN_at_100_T_nm": {"field along x": {"current along x": 0.73, "current along y": 0.94, "current along z": 2.6}, "field along y": {"current along x": 2.0, "current along y": 0.47, "current along z": 1.8}, "field along z": {"current along x": 3.5, "current along y": 1.7, "current along z": 1.3}}}, "Fermi_surface": {"r²SCAN": {"rho_lambda_1e-16_ohm_m2": {"along a": 34.4, "along b": 17.2, "along c": 43.8, "mean": 27.3}, "mean_speed_1e5_m_s": 3.09, "ballistic_conductance_1e15_S_m2": {"(001)": 0.2, "(100)": 0.237, "(010)": 0.371, "(110)": 0.332, "(101)": 0.23, "(011)": 0.339, "(111)": 0.313}}, "PBEsol": {"rho_lambda_1e-16_ohm_m2": {"along a": 34.4, "along b": 16.3, "along c": 39.7, "mean": 26.0}, "mean_speed_1e5_m_s": 3.0, "ballistic_conductance_1e15_S_m2": {"(001)": 0.217, "(100)": 0.24, "(010)": 0.39, "(110)": 0.348, "(101)": 0.24, "(011)": 0.358, "(111)": 0.329}}, "LAK": {"rho_lambda_1e-16_ohm_m2": {"along a": 34.0, "along b": 18.7, "along c": 49.0, "mean": 29.0}, "mean_speed_1e5_m_s": 3.03, "ballistic_conductance_1e15_S_m2": {"(001)": 0.181, "(100)": 0.234, "(010)": 0.345, "(110)": 0.311, "(101)": 0.221, "(011)": 0.315, "(111)": 0.292}}, "HSE06": {"rho_lambda_1e-16_ohm_m2": {"along a": 44.6, "along b": 27.8, "along c": 76.7, "mean": 42.0}, "mean_speed_1e5_m_s": 3.27, "ballistic_conductance_1e15_S_m2": {"(001)": 0.117, "(100)": 0.17, "(010)": 0.232, "(110)": 0.213, "(101)": 0.156, "(011)": 0.212, "(111)": 0.201}}, "r²SCAN with spin–orbit coupling": {"rho_lambda_1e-16_ohm_m2": {"along a": 34.8, "along b": 17.5, "along c": 46.8, "mean": 27.9}, "mean_speed_1e5_m_s": 3.0, "ballistic_conductance_1e15_S_m2": {"(001)": 0.189, "(100)": 0.232, "(010)": 0.364, "(110)": 0.326, "(101)": 0.223, "(011)": 0.332, "(111)": 0.307}}}, "at_0_K": {"Hall_coefficient_1e-10_m3_C": {"r²SCAN": {"equal_mean_free_paths": {"field along a": 5.5, "field along b": -20.2, "field along c": -8.91, "mean": -7.86}, "equal_relaxation_times": {"field along a": 12.6, "field along b": -16.7, "field along c": 2.92, "mean": -0.385}}, "HSE06": {"equal_mean_free_paths": {"field along a": 7.9, "field along b": -32.1, "field along c": -13.4, "mean": -12.5}, "equal_relaxation_times": {"field along a": 24.9, "field along b": -37.7, "field along c": 20.1, "mean": 2.44}}}, "largest_change_of_a_component_with_finer_meshes_and_sheets_in_r²SCAN": {"equal_mean_free_paths": {"1e-10_m3_C": 0.048, "percent_of_the_largest_component": 0.2}, "equal_relaxation_times": {"1e-10_m3_C": 0.013, "percent_of_the_largest_component": 0.1}}}, "copper_calculated_likewise": {"Hall_coefficient_at_295_K_1e-10_m3_C": {"with_the_phonons'_scattering": {"r²SCAN": -0.399, "PBEsol": -0.389, "RPBE": -0.477}, "equal_mean_free_paths": {"r²SCAN": -0.357, "PBEsol": -0.358, "LAK": -0.35, "HSE06": -0.375}, "equal_relaxation_times": {"r²SCAN": -0.452, "PBEsol": -0.453, "LAK": -0.444, "HSE06": -0.472}}, "transverse_magnetoresistance_at_100_T_nm_percent": {"r²SCAN": 0.027, "PBEsol": 0.027, "LAK": 0.027, "HSE06": 0.028}}, "structure_in_r²SCAN": {"conventional_cell": {"lengths_A": [5.9484, 3.9183, 6.9782], "angles_deg": [90.0, 90.0, 90.0]}, "primitive_vectors_A": [[5.9484, 0.0, 0.0], [0.0, 3.9183, 0.0], [0.0, 0.0, 6.9782]], "fractional_sites": [["Mo", 0.0331, 0.25, 0.1638], ["Mo", 0.4669, 0.75, 0.6638], ["Mo", 0.9669, 0.75, 0.8362], ["Mo", 0.5331, 0.25, 0.3362], ["Rh", 0.1374, 0.25, 0.5725], ["Rh", 0.3626, 0.75, 0.0725], ["Rh", 0.8626, 0.75, 0.4275], ["Rh", 0.6374, 0.25, 0.9275], ["P", 0.2488, 0.25, 0.8852], ["P", 0.2512, 0.75, 0.3852], ["P", 0.7512, 0.75, 0.1148], ["P", 0.7488, 0.25, 0.6148]]}, "notes_on_the_results": {"doubts": ["The mean Hall coefficient's sign depends on the scattering: r²SCAN's for equal paths is the opposite of that for equal times, and so may be wrong.", "In r²SCAN its ρλ differs 2.5-fold between directions, so a polycrystal's Hall coefficient can lie far from this mean."]}, "run_times": ["r²SCAN relaxation of the crystal, with a search for lower electronic states, in our DFT code (12 atoms): 220 s on 32 vCPUs (Intel Xeon).", "r²SCAN Fermi sheets at 295 K, with their orbits in a magnetic field, in our DFT code (12 atoms): 220 s on 16 vCPUs (AMD EPYC).", "r²SCAN Fermi sheets at 0 K, with their orbits in a magnetic field, in our DFT code, 2 runs (12 atoms): 21 to 35 s each on 16 vCPUs (AMD EPYC 9R45).", "PBEsol Fermi sheets at 295 K, with their orbits in a magnetic field, in our DFT code (12 atoms): 151 s on 16 vCPUs (AMD EPYC).", "LAK Fermi sheets at 295 K, with their orbits in a magnetic field, in our DFT code (12 atoms): 144 s on 16 vCPUs (AMD EPYC).", "HSE06 Fermi sheets at 295 K, with their orbits in a magnetic field, in our DFT code (12 atoms): 253 s on 16 vCPUs (Intel Xeon).", "HSE06 Fermi sheets at 0 K, with their orbits in a magnetic field, in our DFT code (12 atoms): 127 s on 16 vCPUs (Intel Xeon).", "r²SCAN with spin–orbit coupling Fermi sheets at 295 K, with their orbits in a magnetic field, in our DFT code, in which at least one calculation stopped for want of memory: 199 s on 16 vCPUs (AMD EPYC).", "r²SCAN with spin–orbit coupling Fermi sheets at 295 K, with their orbits in a magnetic field, in our DFT code (12 atoms): 78 s on 16 vCPUs (AMD EPYC).", "r²SCAN with spin–orbit coupling Fermi sheets at 295 K, for the sum over their triangles, in our DFT code (12 atoms): 377 s on 16 vCPUs (Intel Xeon)."]}